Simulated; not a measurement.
{"formula": "Pd2Au3In2", "space_group": "C2/m", "property": "relaxed structure and formation energy", "method": {"name": "r²SCAN", "program": "dft", "known_error": "On alloys and other crystals with few anions or none in our tests, it missed measured formation enthalpies by 0.05 eV per atom and volumes by 1.5% on average. Its competing phases and elements may have used any of our builds. Put on one zero, their energies agreed within 0.13 meV per atom in nine of ten, but about one magnetic run in fifty ended in another state."}, "notes": ["A learned potential took the relaxation's first steps, and DFT finished it. No distortion of lower symmetry was looked for, except any that an order of spins or orbitals brings, so the crystal may be unstable against one.", "The values with spin–orbit coupling rest on a further run, with no atom moved. All the others leave it out.", "The hull is built from a list of measured and predicted phases of these elements, in the same method. Most of those were relaxed by a learned potential and then loosely by DFT, which in a few left the potential's cell as it was.", "In our tests the cohesive energies of 22 transition metals missed by 0.4 eV per atom on average, and a compound carries its elements' errors in proportion.", "The states at the Fermi level are averaged over about 0.1 eV.", "A label such as Au1 counts that element's sites, in the structure's order.", "The formation energy is relative to fcc Pd (ferromagnetic in r²SCAN, unlike the real metal; the moments lower that metal by about 10 meV per Pd atom), fcc Au and tetragonal In."], "values": {"formation_energy_eV_per_atom": -0.316, "energy_above_hull_meV_per_atom": 38, "cohesive_energy_eV_per_atom": 3.64, "band_gap_eV": 0.0, "states_at_fermi_level_per_eV_per_atom": 0.28, "unenhanced_sommerfeld_coefficient_mJ_per_K2_per_mol_of_atoms": 0.67, "density_g_per_cm3": 13.9, "volume_Å3_per_atom": 17.63, "magnetic_order": "none", "formation_energy_with_spin_orbit_eV_per_atom": -0.318, "band_gap_with_spin_orbit_eV": 0.0, "states_at_fermi_level_with_spin_orbit_per_eV_per_atom": 0.29, "dimensions_of_bonding": 3, "is_polar": false, "nearest_neighbours_Å": {"Au–Au": 2.75, "Pd–In": 2.79, "Au–In": 2.8}, "neighbours": {"Pd": "4 In (2 at 2.79, 1 at 2.82 and 1 at 2.88 Å), 7 Au at 2.89 to 3.01 Å and 1 Pd at 3.31 Å [cuboctahedron]", "Au1": "6 In (4 at 2.89 and 2 at 3.03 Å), 4 Pd at 2.89 Å and 2 Au at 2.95 Å [cuboctahedron]", "Au2": "4 Au (1 at 2.75 and 3 at 2.95 Å), 3 In (1 at 2.80 and 2 at 2.89 Å) and 5 Pd (2 at 2.96, 1 at 2.97 and 2 at 3.01 Å) [cuboctahedron]", "In": "4 Pd (2 at 2.79, 1 at 2.82 and 1 at 2.88 Å), 6 Au (1 at 2.80, 4 at 2.89 and 1 at 3.03 Å) and 2 In at 3.23 Å [cuboctahedron]"}, "lowest_mixture_of_other_formulas": [{"formula": "Pd2AuIn", "space_group": "P4/mmm", "share_of_atoms": 0.429, "formation_energy_eV_per_atom": -0.478, "structure_is_from": "OQMD"}, {"formula": "PdAu3In", "space_group": "Cmcm", "share_of_atoms": 0.357, "formation_energy_eV_per_atom": -0.251, "structure_is_from": "Alexandria"}, {"formula": "AuIn", "space_group": "Cmcm", "share_of_atoms": 0.214, "formation_energy_eV_per_atom": -0.28, "structure_is_from": "our own calculations"}], "energy_above_that_mixture_meV_per_atom": 38}, "structure": {"cell": {"a": 9.021, "b": 4.144, "c": 6.71, "beta": 100.28}, "sites": [["Pd", "4i", 0.4161, 0, 0.2596], ["Au", "2a", 0, 0, 0], ["Au", "4i", 0.1355, 0, 0.4339], ["In", "4i", 0.2915, 0, 0.8335]], "relaxed_in": "r²SCAN", "before_relaxation": {"source": "a calculated one from the Alexandria database", "space_group": "C2/m", "cell": {"a": 9.082, "b": 4.202, "c": 6.766, "beta": 99.91}, "sites": [["Pd", "4i", 0.4168, 0, 0.2607], ["Au", "2a", 0, 0, 0], ["Au", "4i", 0.1361, 0, 0.4335], ["In", "4i", 0.2912, 0, 0.8334]]}}, "notes_on_the_results": {"notes": ["Another structure of this formula, one from Alexandria in space group C2/m too but with its atoms arranged differently, lies 21 meV per atom below the crystal. That structure has a formation energy of −0.337 eV per atom and 17.6 Å³ per atom, and is listed with 7 atoms in its primitive cell. On its own mesh of k-points, that structure's gap is zero in r²SCAN.", "No lower state came from starting with parallel spins."]}, "run_times": {"relaxation_and_ground_state": ["The learned potential PET-MAD, first guess at the structure, which DFT may not use (7 atoms): 13 s on 4 vCPUs (AMD EPYC).", "r²SCAN single point, 4 runs (7 atoms): from 13 s (288 k-points, light settings) to 29 s (288 k-points, spin-polarised, light settings) on 4 vCPUs (Intel Xeon), summing to 83 s.", "r²SCAN single point (7 atoms, 784 k-points): 10 s on 16 vCPUs (Intel Xeon).", "r²SCAN relaxation, 2 runs (7 atoms, 5 steps): 10 s (320 k-points) and 25 s (784 k-points) on 16 vCPUs (Intel Xeon).", "r²SCAN single point with band energies (7 atoms, 400 k-points, bands at 482 k-points): 19 s on 16 vCPUs (Intel Xeon).", "r²SCAN single point with density of states (7 atoms, 192 k-points, 1,536-point k-mesh for the density of states): 14 s on 16 vCPUs (Intel Xeon).", "r²SCAN+SOC single point with density of states (7 atoms, 192 k-points, 1,536-point k-mesh for the density of states): 56 s on 16 vCPUs (Intel Xeon).", "Together these used 42 vCPU-minutes."]}}